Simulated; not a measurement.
{"formula": "Ta5Ge3C", "space_group": "P6_3/mcm", "property": "Bader charges", "method": {"name": "r²SCAN, with Bader's analysis of the density", "program": "our DFT code", "known_error": "In our tests on over 100 crystals, our DFT code's and VASP's mean charges of an element differed by 0.01 e in the median, and by about 0.3 e at most, in perchlorates, where our DFT code's match a calculation with all the electrons."}, "notes": ["Sites are numbered by element in the order of the structure's list, and are given only where an element's atoms differ by 0.05 e or more.", "A Bader charge is not an oxidation state: in a salt it's usually smaller, and in an alloy it also counts how the atoms share the space.", "Our own script averages the atoms' charges, and gives any maximum of the density on a bond between two like atoms of a non-metal or metalloid to those atoms.", "Electrons between the atoms, as in an electride, count as an atom's unless the density has a maximum there.", "The values leave out spin–orbit coupling."], "values": {"mean_charges_e": {"Ta": 1.12, "Ge": -1.24, "C": -1.86}, "charges_of_unlike_sites_e": {"Ta1": 0.79, "Ta2": 1.33}, "mean_basin_volumes_Å3": {"Ta": 14.2, "Ge": 18.1, "C": 10.7}}, "structure": {"cell": {"a": 7.554, "c": 5.498}, "sites": [["Ta", "4d", "1/3", "2/3", 0], ["Ta", "6g", 0.2302, 0, 0.25], ["Ge", "6g", 0.5944, 0, 0.25], ["C", "2b", 0, 0, 0]], "relaxed_in": "r²SCAN", "starting_structure": "a calculated one from the Open Quantum Materials Database"}, "ground_state": {"method": "r²SCAN", "program": "our DFT code", "energy_above_hull_meV_per_atom": 4, "magnetic_order": "none"}, "run_times": {"this_property": ["Our DFT code, r²SCAN single point with Bader charges (18 atoms, 441 k-points): 70 s on 4 vCPUs (AMD EPYC)."]}}